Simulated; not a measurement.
{"formula": "Ag2SnTe2Se", "space_group": "Cmc2_1", "property": "point defect", "of": {"defect": "Sn vacancy"}, "method": {"name": "HSE06 supercell at one k-point, with the atoms held where r²SCAN+rVV10 left them after a search in PBEsol, and corrected for its size", "program": "VASP 6.6.1, with our DFT code for the band gap and the permittivities, and pydefect 0.10.1 for the correction"}, "notes": ["Only the nearest neighbours are listed, so longer bonds may be left out.", "The remaining notes are on the crystal's structure and ground state.", "The ground state's two gaps alone don't show whether spin–orbit coupling has inverted the bands.", "r²SCAN+rVV10 puts Cu's and Ag's filled d levels too high, so such a compound's gap is typically 0.6 to 1.1 eV too narrow, and can close."], "caution": "Some of these results are doubtful; see the notes after them.", "values": {"host_band_gap_eV": 0.54, "stable_charges": [0, -1], "transition_levels": [{"charges": "0/-1", "above_valence_band_eV": 0.26, "below_conduction_band_eV": 0.28}]}, "structure": {"cell": {"a": 13.449, "b": 7.629, "c": 7.246}, "sites": [["Ag", "8b", 0.1559, 0.1683, 0], ["Sn", "4a", 0, 0.3402, 0.494], ["Te", "8b", 0.1681, 0.1746, 0.379], ["Se", "4a", 0, 0.3385, 0.8631]], "relaxed_in": "r²SCAN+rVV10", "starting_structure": "a calculated one from the Alexandria database"}, "ground_state": {"method": "r²SCAN+rVV10", "program": "our DFT code", "energy_above_hull_meV_per_atom": 58, "magnetic_order": "none"}, "notes_on_the_results": {"notes": ["Charges from +2 to −4 were calculated, in a supercell of 48 atoms whose images lie 10.5 Å apart. There, at one mean-value k-point, away from Γ, VASP relaxed 41 defect structures with PBEsol, and then, with r²SCAN+rVV10, the best at each charge that the defect held. A relaxation stops, often at its first step in the second functional, once it is predicted to gain under 4 meV more in the first or 8 meV in the second, and that gain is counted. One that runs out of steps may have up to 50 meV left. The size correction (after Kumagai and Oba) uses a static permittivity of 12.0 to 14.3 by axis, from our DFT code's perturbation theory with r²SCAN. That functional gives this crystal a direct gap of only 0.20 eV, so the permittivity is a rough one, from a coarse k-mesh that avoids the points of high symmetry.", "VASP then ran HSE06 on three of the defect's structures and on the perfect cell, with the atoms held. Those are the states that were stable in r²SCAN or might become so, and the hybrid hasn't tested any other charge. The valence-band top is the perfect cell's highest level, moved by r²SCAN's step from its k-point to the true top, and the gap of 0.5 eV is HSE06's by our DFT code. These values leave out spin–orbit coupling, which narrows the ground state's gap by 0.09 eV.", "As the Fermi level rises through the gap, the defect's charge goes from 0 to −1. (0/−1) lies 0.26 eV above the valence-band top and 0.28 eV below the conduction-band bottom. No positive state was found to be stable in the gap.", "Counting from the valence-band top, the study from r²SCAN+rVV10's energies, in the same gap, has (0/−1) at 0.39 eV.", "At a charge of −1, with one unpaired electron and 58% of the atoms' spin on two Te, its 2 nearest Se (at first 2.63 to 2.67 Å away) move about 0.35 Å inwards, and its 2 nearest Te (at first 2.72 Å away) move about 0.55 Å inwards, and two Te have formed a bond of 2.75 Å. At a charge of 0, one Te atom nearby moves 1.0 Å, and then has 1 Te at 2.70 Å and 2 Ag at 2.73 Å, while one other Te atom moves 1.0 Å.", "At a charge of +2 and 0 at least one starting structure didn't settle, or rearranged the whole cell, and is left out. At a charge of −2 or above, the vacancy's holes can bond the anions around it in many ways. So further starting structures brought those anions together, or moved one towards the empty site. The most promising new structures, if any, were also relaxed in r²SCAN+rVV10, and count where it finds them clearly lower. A still lower one isn't ruled out. Not every starting structure settled in the search for a distortion that traps a hole at a charge of −2, so a lower state at a charge of −1 may have been missed."], "on_the_method": {"known_error": "This sort of defect wasn't checked systematically, but donors' levels deeper than 0.1 eV were 0.3 eV from measured ones on average, and anion vacancies' 0.5 eV."}}, "run_times": {"this_property": ["Our DFT code, r²SCAN single point, 2 runs (12 atoms): 32 s (36 k-points) and 43 s (5×5×5 k-mesh) on 4 vCPUs (Intel Xeon).", "Our DFT code, r²SCAN single point with band energies, 2 runs (12 atoms, 72 k-points): 37 s (bands at 11 k-points) and 3.5 min (bands at 76 k-points) on 4 vCPUs.", "Our DFT code, HSE06 single point with band energies, 2 runs (12 atoms, 48 k-points): 4.6 min (bands at 2 k-points) and 5.1 min (bands at 4 k-points) on 16 vCPUs (AMD EPYC).", "Our DFT code, HSE06 single point (12 atoms, 48 k-points): 3.4 min on 16 vCPUs (AMD EPYC).", "Our DFT code, r²SCAN single point with band energies (12 atoms, 64 k-points, bands at 4 k-points): 21 s on 4 vCPUs (AMD EPYC).", "Our DFT code, r²SCAN DFPT permittivity and Born charges with their ground state (12 atoms, 3×3×3 k-mesh): 3.4 min on 16 vCPUs (AMD EPYC).", "Our DFT code, r²SCAN DFPT Γ-point phonons with their ground state (12 atoms, 3×3×3 k-mesh): 40 min on 16 vCPUs (AMD EPYC).", "pydefect, finite-size charge corrections, 32 runs: 2 to 3 s each on 4 vCPUs (AMD EPYC), summing to 69 s.", "Its runs, timed or not, include those on the perfect crystal, and the semilocal search for the defect's structures."]}}